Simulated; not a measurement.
{"formula": "TiGeSe3", "space_group": "Pnma", "property": "electric field gradients and quadrupole couplings", "method": {"name": "r²SCAN+rVV10", "program": "dft", "known_error": "In our tests on 74 crystals, 83 quadrupole couplings of various elements lay typically 10% from the measured ones, and within 25% four times in five, though small ones can be far off."}, "notes": ["The gradients are for atoms at rest. Vzz is the tensor's principal value of largest size. A coupling is the size of eQVzz/h, for the isotope's tabulated quadrupole moment Q (Stone, IAEA, INDC(NDS)-0833, 2021). A site's number counts its element's sites in the structure's order."], "caution": "Some of these results are doubtful; see the notes after them.", "structure": {"cell": {"a": 9.39, "b": 3.619, "c": 13.958}, "sites": [["Ti", "4c", 0.1517, 0.25, 0.047], ["Ge", "4c", 0.0739, 0.25, 0.6571], ["Se", "4c", 0.0171, 0.25, 0.8898], ["Se", "4c", 0.1764, 0.25, 0.4872], ["Se", "4c", 0.2615, 0.25, 0.2154]], "relaxed_in": "r²SCAN+rVV10", "starting_structure": "a calculated one from the Alexandria database"}, "values": {"sites": {"Ti": {"Vzz_1e21_V_per_m2": -1.65, "asymmetry": 0.51, "Vzz_axis": "at 50° to its shortest bond (to Se)", "isotope": "49Ti", "quadrupole_coupling_size_MHz": 9.87, "highest_NQR_line_MHz": 2.06}, "Ge": {"Vzz_1e21_V_per_m2": -5.1, "asymmetry": 0.46, "isotope": "73Ge", "quadrupole_coupling_size_MHz": 24.2, "highest_NQR_line_MHz": 3.96}, "Se1": {"Vzz_1e21_V_per_m2": 1.97, "asymmetry": 0.93}, "Se2": {"Vzz_1e21_V_per_m2": 16.3, "asymmetry": 0.19}, "Se3": {"Vzz_1e21_V_per_m2": -16.6, "asymmetry": 0.25}}}, "ground_state": {"method": "r²SCAN+rVV10", "program": "dft", "energy_above_hull_meV_per_atom": 10, "magnetic_order": "none"}, "notes_on_the_results": {"notes": ["Where the asymmetry is near 1, Vzz's sign and axis say little.", "The remaining notes are on the crystal's structure and ground state.", "In r²SCAN+rVV10, a gap as narrow as this crystal's is often half the real one, or less."]}, "run_times": {"this_property": ["r²SCAN+rVV10 single point with electric field gradients (20 atoms, 84 k-points): 15 s on 16 vCPUs (AMD EPYC)."]}}